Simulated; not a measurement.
{"formula": "Li2SiO3", "space_group": "Cmc2_1", "property": "the band gap as a Kohn–Sham gap plus an explicit derivative discontinuity", "method": {"name": "the GLLB-SC potential, starting from the crystal as relaxed in r²SCAN", "program": "GPAW 26.7.0", "run_in": "GLLB-SC", "in_general": "Kuisma and colleagues' potential (2010) models exact exchange, and jumps when an electron is added. It runs self-consistently on the ground state's structure, in any antiferromagnetic order, without spin–orbit coupling. Against measured gaps (Tran and Blaha's list, 2017), at measured cells, ours err by 0.35 eV without bias for 29 common s–p semiconductors. They average 0.8 eV too high for 19 wide-gap insulators, and 0.9 too low for four copper(I) compounds. GPAW gives the levels and the discontinuity, and our own scripts find the band edges. Any check in JDFTx uses pseudopotentials from an atomic solver of our own, since it can't read GPAW's files."}, "structure": {"cell": {"a": 9.354, "b": 5.364, "c": 4.665}, "sites": [["Li", "8b", 0.1741, 0.1562, 0], ["Si", "4a", 0, 0.3282, 0.4959], ["O", "4a", 0, 0.3844, 0.8503], ["O", "8b", 0.1452, 0.1902, 0.4127]], "relaxed_in": "r²SCAN", "starting_structure": "a measured one from the Crystallography Open Database"}, "values": {"band_gap_in_GLLB-SC_in_eV": 9.1, "excess_of_the_least_direct_gap_over_the_band_gap_in_GLLB-SC_in_eV": 0.28}, "notes_on_the_results": {"notes": ["Band gap in GLLB-SC, by GPAW, on the structure that r²SCAN gave: 9.10 eV, indirect, from the zone-boundary point k = (0, 0, 0.5) to Γ. The least direct gap is 9.38 eV, at Γ. Here k is in the reciprocal axes of the conventional cell.", "The Kohn–Sham levels lie 6.54 eV apart, and the derivative discontinuity raises the empty ones by 2.56 eV.", "Band gap in r²SCAN itself, by our DFT code in the ground state: 6.07 eV, indirect, from the zone-boundary point k = (0, 0, 0.5) to Γ."]}, "run_times": {"this_calculation": ["GPAW, GLLB-SC ground state and band-edge search (12 atoms, 96 k-points): 1.7 min on 16 vCPUs (AMD EPYC)."]}}